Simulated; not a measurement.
{"subject": "Segregation of B as an interstitial to the coincidence interface of B20 CoSi(001) with N-terminated TiN(111)", "series": ["Guests as interstitials at the coincidence interface of B20 CoSi(001) with N-terminated TiN(111), in which the guest changes", "B as an interstitial at the interfaces of CoSi (B20), in which the other material or the faces that meet changes"], "method": "Plane-wave PAW r²SCAN, at a cutoff of 510 eV, with no spin–orbit coupling, zero-point energy or entropy. The periodic cell has 249 sites and one guest for every 1.15 nm² of the interface, 8.8 Å from its images. Its size is fixed, and its second interface, whose atoms are held, is 13.5 Å away across the CoSi. The learned potential PET-MAD proposed forms at the interface from 66 starts. r²SCAN relaxed 6 of those forms, mostly the likeliest to be lowest. The perfect crystal, in a cell of 128 sites, was searched likewise. Throughout, the perfect crystal included, the guest is an added atom. It may prefer another sort of site, which isn't compared here. A guest beside a vacancy wasn't tried, and a large one may lie lower there. Nor was it tried on the sites of the TiN or inside that, where it may lie lower. Relaxations ran to 0.015 eV/Å, looser than the program's default, on 3 k-points with a Gaussian smearing of 0.25 eV. Each energy is a single point on 24 k-points, at a smearing of 0.15 eV, with a search for lower electronic states, extrapolated to no smearing. In those the program solves a few k-points and interpolates to the rest, which isn't its default, and the search's trials take a coarser mesh. The other cells' meshes are about as dense. The other methods are such single points on r²SCAN's lowest structures, scaled to their own volume of CoSi: PBEsol (480 eV, lengths × 1.0007) and RPBE (480 eV, lengths × 1.0174). Neighbours are an element's atoms up to 1.25 times as far as its nearest. A segregation energy is a form's energy less that of the guest's lowest form in the perfect crystal, so a negative one means that the interface binds it. The perfect crystal's lowest form was also relaxed in r²SCAN in a cell of 432 sites. That changes its lowest energy by -0.20 eV in r²SCAN, and the segregation energies count from there. PBEsol and RPBE take r²SCAN's change. Whether the guest would dissolve or precipitate isn't tested.", "known_errors": "In our tests on 6 cases at interfaces, twice the area moved the lowest segregation energy by 0.04 eV on average (8% of the mean size, and at most 0.11 eV), and the change in the work of separation by 0.07 eV on average (8% of the mean size, and at most 0.18 eV). Harder searches on other potentials found a form over 0.05 eV lower, in the bulk or at the interface, in none of 20 random cases, and on the faces in 4 of 20. None of those tests had a compound wire or SiO2. An added guest in a conducting compound has many forms. ", "lab_check": "Too few measurements could be compared to pass or fail our segregation energies at interfaces. Against the only one, a loosely measured enthalpy at Al's interface with Al₂O₃, r²SCAN bound the guest too weakly, by 57% of the measured size.", "clean_interface": {"method": "r²SCAN", "surface_cells_of_wire_and_partner": [6, 15], "angle_between_their_shortest_lattice_vectors_deg": 0.0, "wire_strain_percent": 0, "partner_principal_strains_percent": [1.5, -2.4], "wire_thickness_A": 13.5, "partner_thickness_A": 8.8, "wire_atoms_in_a_full_layer": 24, "wire_atoms_added_at_the_interface": 0, "wires_outer_layers": [{"atoms": 24, "spacing_from_the_partners_first_layer_A": 2.03}], "pairs_across_the_interface": {"Co-N": {"shortest_A": 1.83, "within_2.36_A": {"pairs_per_nm2": 7.8, "mean_A": 1.98}}, "Co-Ti": {"shortest_A": 2.67, "within_3.43_A": {"pairs_per_nm2": 9.5, "mean_A": 3.05}}, "Si-N": {"shortest_A": 1.73, "within_2.18_A": {"pairs_per_nm2": 6.9, "mean_A": 1.8}}, "Si-Ti": {"shortest_A": 2.82, "within_3.25_A": {"pairs_per_nm2": 9.5, "mean_A": 3.06}}}, "work_of_separation_J_m2": 1.67, "work_of_adhesion_against_a_perfect_face_J_m2": 1.67, "work_of_parting_one_layer_within_the_wire_J_m2": 3.31, "doubts": ["Some of these results are doubtful; see the notes after them."], "found_by": "learned potentials' searches over translations and the number of the wire's formula units, with the lowest forms relaxed in r²SCAN. The orientation and termination were chosen, and the interface was kept sharp.", "notes_on_the_results": {"doubts": ["It has an electronic state 0.53 eV a cell below the one in which it was relaxed."]}}, "doubts": ["Some of these results are doubtful; see the notes after them."], "in_the_perfect_crystal": [{"form": "interstitial", "r²SCAN": {"nearest_site_of_the_clean_cell_A": 1.64, "guest_to_neighbours_A": {"Si": [1.95, 1.95, 1.95], "Co": [1.98, 1.98, 1.98, 2.09]}, "guest_Voronoi_volume_A3": 7.0, "largest_move_of_the_host_A": 0.31, "guest_Bader_charge_e": -1.66}}], "at_the_interface": [{"form": "interstitial, 0.3 Å from the plane", "such_places_per_nm2": 0.87, "r²SCAN": {"nearest_site_of_the_clean_cell_A": 1.22, "guest_to_neighbours_A": {"N": [1.4], "Co": [1.86, 2.04, 2.07]}, "guest_Voronoi_volume_A3": 8.2, "largest_move_of_the_host_A": 0.55, "guest_Bader_charge_e": 0.64, "segregation_energy_eV": -3.5}}, {"form": "interstitial, 0.3 Å from the plane", "such_places_per_nm2": 0.87, "r²SCAN": {"nearest_site_of_the_clean_cell_A": 1.26, "guest_to_neighbours_A": {"N": [1.39], "Co": [1.87, 2.03, 2.3]}, "guest_Voronoi_volume_A3": 8.3, "largest_move_of_the_host_A": 0.44, "guest_Bader_charge_e": 0.54, "segregation_energy_eV": -3.39}}, {"form": "near a site of Si, whose atom it has pushed into a hole, 1.6 Å from the plane", "such_places_per_nm2": 0.87, "r²SCAN": {"site_without_the_guest": {"neighbours": "1 N at a mean 1.83 Å, 5 Co at a mean 2.45 Å and 3 Si at a mean 2.71 Å", "Voronoi_volume_A3": 10.8}, "guest_off_that_site_A": 0.9, "guest_to_neighbours_A": {"Co": [1.94, 2.08, 2.12, 2.2, 2.27], "Si": [2.16, 2.19, 2.45]}, "guest_Voronoi_volume_A3": 8.9, "largest_move_of_the_host_but_for_the_pushed_atom_A": 0.28, "guest_Bader_charge_e": -0.58, "segregation_energy_eV": -3.05}}, {"form": "interstitial, 0.5 Å from the plane, towards the TiN", "such_places_per_nm2": 0.87, "r²SCAN": {"nearest_site_of_the_clean_cell_A": 1.65, "guest_to_neighbours_A": {"N": [1.52, 1.54, 1.56], "Co": [2.04, 2.46]}, "guest_Voronoi_volume_A3": 6.6, "largest_move_of_the_host_A": 0.54, "guest_Bader_charge_e": 1.78, "segregation_energy_eV": -3.0}}, {"form": "interstitial, on the plane", "such_places_per_nm2": 0.87, "r²SCAN": {"nearest_site_of_the_clean_cell_A": 1.52, "guest_to_neighbours_A": {"N": [1.44, 1.51]}, "guest_Voronoi_volume_A3": 7.4, "largest_move_of_the_host_A": 0.41, "guest_Bader_charge_e": 1.42, "segregation_energy_eV": -2.75}}, {"form": "interstitial, 0.4 Å from the plane", "such_places_per_nm2": 0.87, "r²SCAN": {"nearest_site_of_the_clean_cell_A": 1.21, "guest_to_neighbours_A": {"N": [1.39]}, "guest_Voronoi_volume_A3": 8.8, "largest_move_of_the_host_A": 0.75, "guest_Bader_charge_e": -0.32, "segregation_energy_eV": -2.67}}], "lowest_form": {"segregation_energy_eV": {"r²SCAN": -3.5, "PBEsol": -3.27, "RPBE": -3.31}, "agreement": "The methods agree on the sign. In r²SCAN, PBEsol and RPBE the interface binds the guest. They span 0.23 eV, or 7% of the largest."}, "cohesion": {"method": "The cell is parted between its two materials by 13 Å of vacuum, with a dipole correction, and relaxed. The change in the work of separation is the guest's energy on the faces less that in its lowest form at the interface (Rice and Wang's measure), so a positive one strengthens it and a negative one embrittles it. This is ideal brittle parting, with no plasticity, and it matters only as far as the guest gathers there. r²SCAN relaxed 8 of the potential's forms on the faces. The two materials stay joined at the cell's second interface.", "lab_check": "This sort missed its lab check, of the sign of a guest's effect on adhesion. With the guest in the lowest form that counted on either face, r²SCAN (in some cases r²SCAN+rVV10) had the right sign in 12 of 13 cases where it lowers a measured adhesion, and in 6 of 11 where it raises one (3 of 11 before we found values on oxides' faces unsound, and stopped counting them). With the guest kept on the wire's face those were 9 of 13 and 9 of 11. Most of the measurements are loose, and a bare face can be far more reactive than a real one.", "doubts": ["Some of these results are doubtful; see the notes after them."], "with_the_guest_on_the_face_of_the_wire": {"form": "added, 1.0 Å beneath the outermost plane of the face of CoSi, on a site of Si, whose atom it has pushed out", "r²SCAN": {"site_without_the_guest": {"neighbours": "6 Co at a mean 2.37 Å and 5 Si at a mean 2.76 Å"}, "guest_off_that_site_A": 0.53, "guest_to_neighbours_A": {"Co": [2.04, 2.12, 2.22, 2.27, 2.32], "Si": [2.09, 2.42, 2.45]}, "guest_Voronoi_volume_A3": 9.3, "largest_move_of_the_host_but_for_the_pushed_atom_A": 0.19, "guest_Bader_charge_e": -0.49, "change_in_work_function_eV": 0.05, "segregation_energy_eV": -1.87}, "change_in_work_of_separation_eV_per_guest": {"r²SCAN": 1.63, "PBEsol": 1.35, "RPBE": 1.62}, "at_this_coverage": {"r²SCAN": {"J_m2": 0.23, "percent_of_the_clean_work": 13.6}}, "agreement": "The methods agree on the sign. In r²SCAN, PBEsol and RPBE it raises the work of this parting, which isn't the easiest. They span 0.28 eV, or 17% of the largest."}, "with_the_guest_on_the_face_of_the_other_material": {"form": "added, 0.3 Å beyond the outermost plane of the face of TiN", "r²SCAN": {"guest_to_neighbours_A": {"N": [1.48, 1.48, 1.5]}, "largest_move_of_the_host_A": 0.31, "guest_Bader_charge_e": 2.2, "change_in_work_function_eV": -0.57, "segregation_energy_eV": -4.72}, "change_in_work_of_separation_eV_per_guest": {"r²SCAN": -1.22, "PBEsol": -1.76, "RPBE": -0.86}, "at_this_coverage": {"r²SCAN": {"J_m2": -0.17, "percent_of_the_clean_work": -10.2}}, "agreement": "The methods agree on the sign. In r²SCAN, PBEsol and RPBE it lowers the work of separation of the interface. They span 0.90 eV, or 51% of the largest."}, "notes_on_the_results": {"doubts": ["In r²SCAN and RPBE, on the faces, the cell without the guest is magnetic, which may be an artefact."]}}, "structure": {"about": "The lowest form at the interface, relaxed in r²SCAN, in Å, from the guest outwards. The interface is normal to z.", "cell": [[8.764, 0.0, 0.0], [-4.382, 13.147, 0.0], [0.747, -0.185, 22.295]], "atoms": "B 0.00 0.00 0.00; N 0.31 0.52 1.26; Co 0.87 -0.31 -1.61; Co -0.74 -1.85 -0.46; Co -0.66 1.79 -0.81; Si -2.09 0.02 -0.39; Ti 0.26 -1.28 2.20; N -1.21 -2.17 1.29; Si 1.52 1.95 -1.52; Si 1.50 -2.41 -0.66; N -2.61 0.42 1.23; Ti -1.20 1.46 2.23; Si 2.97 -0.21 -0.62; N 1.75 -2.23 1.14; Ti 1.75 1.45 2.25; Si -0.67 -1.58 -2.76; Co -1.56 0.60 -2.88; N 3.15 0.56 0.99; N -1.21 3.18 1.06; N -1.16 -0.35 3.51; Ti -2.66 -1.28 2.31; Si 0.69 0.57 -3.71; Si -2.87 2.01 -1.55; Si -2.84 -2.25 -1.40; N 1.76 -0.36 3.46; N 1.81 3.30 1.16; Ti 3.21 -1.25 2.12; Si -0.72 2.75 -2.90; Co 2.84 0.69 -2.83; N 0.28 2.31 3.44; Co -3.81 -0.21 -1.71; Si -1.45 3.91 -0.58; Co 1.58 -1.57 -3.71; Co 0.60 4.01 -1.67; Co 3.91 -2.37 -0.47; Ti -1.14 -3.85 2.24; Ti 0.31 4.10 2.14; N 0.30 -2.99 3.54; Si 2.56 3.87 -0.41; Ti 0.30 0.52 4.69; Co -1.56 -3.77 -2.52; Ti 1.72 -3.87 2.31; Ti -4.10 1.43 2.12; Si 3.61 -1.66 -2.75; N 0.31 -4.72 1.17; Co 0.51 -4.79 -0.84; Co -2.83 -1.55 -3.68; N -2.65 2.26 3.45; Co 1.57 2.83 -3.75; Si 0.63 -3.78 -3.36; Co 2.67 -3.70 -2.39; N 3.22 2.26 3.47; Si -1.51 -0.25 -5.03; Co -4.87 1.98 -0.47; Si -3.69 0.62 -3.74; Ti -1.17 -2.10 4.72; N 4.71 -2.13 1.20; N -4.17 3.08 1.13; Ti -2.70 4.01 2.19; Si -1.84 -4.96 -0.45; N -2.64 -3.02 3.52; Ti -2.63 0.51 4.69; Co -0.65 1.91 -5.01; N -4.12 -0.37 3.49; Ti 1.79 -2.07 4.68; Co -2.84 2.87 -3.72; N -2.56 -4.75 1.15; Co -0.65 -2.49 -4.89; N 3.23 -2.99 3.49; Ti 3.22 0.53 4.65; Co -3.71 4.10 -1.52; Si 2.94 -4.91 -0.47; Ti -1.16 3.16 4.66; Si 2.87 -0.24 -5.03; N 3.16 -4.73 1.24; Ti 1.74 3.17 4.67; Co 0.63 -0.28 -5.90; Co -1.59 5.04 -2.74; N 0.26 5.83 1.17; N 0.30 -1.19 5.90; Co -0.58 6.03 -0.55; N -1.20 4.91 3.48; N -1.18 1.40 5.90; Si 0.67 4.99 -3.66; N 1.76 1.40 5.87; N 1.73 4.93 3.50; Si 1.49 1.96 -5.85; Ti 4.69 -3.83 2.15; Si -5.07 2.81 -2.81; Si 1.47 -2.43 -5.79; N -2.66 5.76 1.19; Si 1.41 6.26 -1.46; Si -0.63 -6.00 -2.63; N -2.62 -1.24 5.93; Co 3.72 -2.48 -4.92; Si -1.52 4.19 -4.99; Ti 0.28 -4.73 4.75; N -1.16 -5.61 3.53; Ti 0.27 -6.43 2.15; Si -2.96 6.08 -0.56; Si -2.90 1.98 -5.85; N 3.22 -1.23 5.89; Si -1.51 -4.59 -4.89; N 1.74 -5.63 3.54; Si -2.91 -2.42 -5.79; Ti -4.09 3.12 4.72; Ti 4.66 -2.16 4.75; Co 4.94 -4.70 -1.56; Co -3.76 -0.28 -5.89; Co 1.53 -5.87 -3.63; N 0.27 4.01 5.90; Co 0.61 4.12 -5.86; Si -3.70 5.04 -3.56; N -1.18 -3.86 5.96; Ti -2.63 -4.74 4.76; Si 5.06 -3.76 -3.55; Ti -5.53 4.09 2.31; Si 2.83 -4.57 -4.91; N -4.08 4.91 3.52; N 1.79 -3.86 5.94; N -4.10 1.41 5.88; Ti -1.13 -0.37 7.24; Co -5.04 1.93 -4.98; Co -1.60 0.63 -7.16; Si -0.71 -1.60 -7.16; Ti 1.81 -0.40 7.20; Co 0.60 -4.63 -5.80; Ti 3.23 -4.75 4.77; Ti 0.27 5.78 4.72; Ti 0.29 2.29 7.16; Si 3.61 -6.02 -2.73; Ti 3.23 -6.51 2.20; N -2.65 4.04 5.93; Ti 0.30 -2.94 7.11; Co 2.80 0.63 -7.16; Si -0.70 2.79 -7.18; Ti -2.64 5.79 4.73; Ti -2.61 2.30 7.22; Co -5.29 5.99 -0.57; Co -0.67 6.34 -4.90; Co -3.77 4.13 -5.84; Si 0.69 0.58 -8.04; N 4.67 -5.60 3.51; N -5.56 5.79 1.27; Co -1.58 -3.74 -7.07; Ti 3.19 2.22 7.24; Si 3.66 -1.59 -7.20; N 0.37 0.55 8.22; Ti -2.61 -2.94 7.25; Co -5.96 4.99 -2.79; Co 1.53 -1.53 -8.07; Ti 4.65 -0.34 7.08; Co 2.81 -3.73 -7.10; N -1.13 -2.06 8.19; N 4.67 -3.88 6.00; N 1.75 -2.10 8.14; N -2.67 0.51 8.15; Ti 3.23 -3.09 7.37; Co 1.54 2.82 -8.06; Co -2.87 -1.54 -8.04; Si 1.49 6.37 -5.77; Ti -1.14 4.83 7.21; Ti 1.77 4.87 7.08; Si -5.89 4.19 -5.00; N 0.28 -6.46 5.98; Si 0.67 -3.77 -7.95; Co -1.58 5.05 -7.10; N 3.26 0.51 8.23; N -1.20 3.11 8.22; N 1.74 3.15 8.12; Si -3.74 0.57 -8.04; Co 4.99 -4.63 -5.79; Co -2.87 2.83 -8.04; N -5.53 4.04 5.90; Si -2.90 6.38 -5.75; Co 5.96 -5.92 -3.64; Ti 6.12 -6.50 2.24; Si -5.09 2.79 -7.19; Ti -1.14 -5.57 7.33; Si -0.71 -5.97 -7.11; Ti -5.53 5.82 4.72; Ti 1.76 -5.64 7.24; N 3.21 -6.51 5.98; Si 0.68 4.98 -7.96; Co -5.03 6.34 -4.88; Si -1.53 -0.24 -9.34; N 0.36 -4.57 8.29; Co -0.62 1.92 -9.29; Co -0.65 -2.45 -9.27; N -4.12 3.18 8.20; Ti -4.17 4.96 7.23; N 4.70 -1.98 8.30; Si 1.09 0.64 9.84; Si 2.81 -0.21 -9.55; Si 3.66 -5.95 -7.11; N 0.35 5.61 8.25; Co 1.53 -5.90 -7.98; Si -3.72 4.98 -7.96; Si 5.03 -3.77 -7.96; N 3.21 -4.80 8.36; Co -2.02 -1.83 9.82; Si -1.52 4.16 -9.27; Co 2.03 -1.84 9.93; Si -2.90 0.71 9.86; Co 3.71 -2.45 -9.31; Ti 4.65 -5.68 7.25; Co 0.62 -0.21 -10.32; Si -1.51 -4.62 -9.25; N -2.64 5.79 8.39; Co -5.96 5.04 -7.11; Co 2.03 2.92 9.95; Co -2.03 2.89 9.96; Si 1.55 2.00 -10.29; Si 1.49 -2.42 -10.21; Si 1.06 -3.99 9.86; N 6.14 -6.47 5.95; Co -5.05 1.88 -9.30; Si 2.84 -4.56 -9.35; Co 3.42 0.57 10.22; Si -2.97 2.02 -10.19; Si -2.97 -2.36 -10.19; Si -0.04 -1.82 10.80; Co 0.61 4.17 -10.15; Co -0.91 0.49 10.97; Si 1.12 5.04 9.81; Si 4.34 -1.79 10.08; Si -0.02 2.65 10.84; Co 0.63 -4.62 -10.19; Co -0.64 6.33 -9.23; Co -3.93 -0.32 -10.52; Si -4.42 2.85 9.94; N 6.09 -4.76 8.42; Si -2.93 5.00 9.99; Co 5.91 -5.92 -7.98; N -5.61 5.86 8.28; Co -3.80 4.12 -10.19; Co 2.31 -5.99 9.82; Co -0.88 -3.96 11.04; Co -1.96 -6.18 9.83; Si -5.90 4.13 -9.37; Co 3.57 -3.93 10.72; Si 1.49 6.35 -10.15; Co -0.86 4.91 11.03; Si 5.84 -3.96 9.99; Co -5.03 6.30 -9.25; Co 4.99 -4.69 -10.20; Si -2.92 6.41 -10.10; Si 0.06 -6.17 10.83; Co -5.16 4.87 10.88; Si 4.39 -6.16 10.85"}, "notes_on_the_results": {"doubts": ["r²SCAN gives CoSi moments here that are probably that functional's error, and which have moved its values at such interfaces by up to about 30%. So the other methods are the better guide.", "In r²SCAN, at the interface, the final single point has forces of up to 0.46 eV/Å, so the form may lie somewhat lower.", "In r²SCAN and RPBE, at the interface, the cell without the guest is magnetic, which may be an artefact."]}, "run_times": ["relaxations with the learned potential PET-MAD, which propose the guest's sites, 4 runs (128 to 249 atoms): 216 to 797 s each on 16 vCPUs (AMD EPYC, Intel Xeon).", "r²SCAN relaxation, 4 runs (128 to 129 atoms): 77 to 394 s each on 8 vCPUs (AMD EPYC).", "r²SCAN single point, with a search for lower electronic states, in the DFT code, 4 runs (128 to 249 atoms): 32 to 436 s each on one H200.", "r²SCAN single point, with a search for lower electronic states, in the DFT code (129 atoms): 543 s on 16 vCPUs (Intel Xeon).", "PBEsol stresses of the perfect crystal, for its lattice, in the DFT code (8 atoms): 11 s on 16 vCPUs (AMD EPYC).", "PBEsol single point, with a search for lower electronic states, in the DFT code (129 atoms): 270 s on 16 vCPUs (AMD EPYC).", "PBEsol single point, with a search for lower electronic states, in the DFT code, 3 runs (128 to 249 atoms): 21 to 63 s each on one H200.", "RPBE stresses of the perfect crystal, for its lattice, in the DFT code (8 atoms): 11 s on 16 vCPUs (AMD EPYC).", "RPBE single point, with a search for lower electronic states, in the DFT code (129 atoms): 429 s on 16 vCPUs (AMD EPYC).", "RPBE single point, with a search for lower electronic states, in the DFT code, 6 runs (128 to 250 atoms): 24 to 195 s each on one H100.", "r²SCAN relaxation (249 atoms): 18 s on one H200.", "r²SCAN relaxation, 9 runs (249 to 250 atoms): 272 to 1,349 s each on 16 vCPUs (AMD EPYC, Intel Xeon).", "r²SCAN single point, with a search for lower electronic states, in the DFT code, 13 runs (129 to 433 atoms): 39 to 237 s each on one H100.", "r²SCAN relaxation, 13 runs (249 to 433 atoms): 20 to 81 s each on one H100.", "PBEsol single point, with a search for lower electronic states, in the DFT code, 4 runs (250 atoms): 32 to 104 s each on one H100.", "r²SCAN relaxation, in which at least one calculation stopped for want of memory: 1,323 s on 16 vCPUs (Intel Xeon).", "RPBE single point, with a search for lower electronic states, in the DFT code (249 atoms): 125 s on one H200."]}